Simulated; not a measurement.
{"material": "amorphous SiO₂/largely crystalline HfO₂ with an oxide layer of Ta", "family": "dipole layers between amorphous silica and largely crystalline hafnia", "design": {"dopant": "Ta", "codopant": null, "share": 50}, "added_cations_1e14_per_cm2": {"Ta": 7.26}, "method": "Learned potentials made this structure. NEP89 quenched the two films, and PET-MAD relaxed them, and then, with every mass set to 25 u, melted the middle of the stack at 5000 K, held it at 3200 K for 4.5 ps, cooled it to 1400 K in 9 ps and then to 100 K, and relaxed it. r²SCAN at 500 eV (PAW, Γ point, dipole correction) then relaxed it for up to 12 steps, towards 0.12 eV/Å. Atoms tagged 0 stayed where the potentials put them, and those tagged 2 moved as one body. The undoped stacks' and crystalline oxides' values were calculated beforehand in the DFT code, with the same PAW files. A threshold shift is the vacuum step of a blank, which is the same stack with a layer of HfO₂, less this stack's.", "check_against_measurements": "This method missed its check: for six elements, differences between mean shifts were 0.32 V off, where 0.25 was allowed and predicting no change gives 0.44. That supports a large change's direction, and not its size. The other quantities are unchecked.", "limits": "There is no silicon channel, gate metal or fixed charge, and the layer was put at the interface by hand. The potentials have no explicit long-range electrostatics. PET-MAD's energies favour large dipoles more than r²SCAN's do, so it probably exaggerates differences between layers. The slab's free faces can set its gap. The melt's height is fixed by an assumed volume for each oxide, which the added thickness mostly repeats.", "note": "This is one small glass. Its step scatters from glass to glass by 0.6 to 1.2 V, depending on the layer, so only the mean of many is a prediction. A state's shares are as the DFT code divides it among the atoms, and another division would give other shares.", "zero_of_the_shifts": "The blank only adds HfO₂ to HfO₂, which should shift nothing, yet its vacuum step lies 0.26 ± 0.05 V from that of the stack with no layer, for an unknown cause. So the zero of these shifts is unsure by about that much, and those from the blank were mostly more negative than the measured ones. This layer's mean shift is negative from the blank and positive from the stack with no layer, so the calculation doesn't show which way it moves a threshold.", "threshold_shift_of_all_cells_V": {"mean": -0.119, "standard_error": 0.067, "cells": 127, "mean_from_the_stack_with_no_layer": 0.142}, "r2SCAN": {"vacuum_step_hafnia_less_silica_eV": -1.748, "slab_gap_eV": 3.866, "highest_filled_state_shares": {"O": 0.96, "Si": 0.02, "Hf": 0.01, "Ta": 0.01}, "lowest_empty_state_shares": {"O": 0.36, "Si": 0.0, "Hf": 0.12, "Ta": 0.52}, "threshold_shift_V": 0.247, "largest_force_left_eV_per_angstrom": 0.561, "dopants": {"Ta": {"effective_coordination_number": 5.37, "oxygen_bond_angstrom": 1.952, "share_of_its_oxygens_on_Si": 0.22, "share_of_its_oxygens_on_Hf": 0.64}}, "Si_O_Si_bridges": 44, "oxygens_on_one_Si": 8, "O_O_bonds": 0}, "structure_from_the_learned_potentials": {"cell_angstrom": [10.5, 10.5, 30.0], "elements": "O Si O O O O Si O O O Si O O O Si O O Si O Si O Si O O O Si O Si Si O Si Si O O O O Si O O O O O Si O O O O O Si Si Si Si O O O O O O O O Si O O Si Si Si O O Si O Si O O Hf O Hf Hf Hf Hf O Hf O Hf Hf O O Hf O Hf O Hf O Hf O O Hf O O O Hf O Hf O O O O O O O O O O Hf O O O O O O O O O O O Hf Hf Hf O Hf O O Hf O O O O Hf O Hf O Hf O O O Ta Ta O O O Ta Ta O Ta O O O O O O O Ta O Ta O O O O O O O O Ta", "tags": "0101000010011010010001010111010000100011110111101101010110111110100100111122112212211212121122221111122122211221212221111222122111121211122221211111111111111111111111111111", "positions_angstrom": [[2.121, 7.28, 5.339], [6.324, 8.702, 10.047], [10.264, 1.556, 8.074], [8.402, 4.006, 15.667], [2.691, 8.242, 7.828], [8.355, 8.876, 6.894], [4.831, 10.38, 6.223], [0.05, 10.174, 6.113], [5.801, 1.14, 11.203], [6.27, 8.581, 8.462], [0.687, 0.964, 6.85], [1.368, 9.347, 12.039], [1.501, 2.69, 10.011], [10.127, 7.461, 5.71], [0.956, 7.793, 11.664], [0.096, 8.623, 8.126], [5.405, 4.219, 6.489], [5.316, 5.933, 10.284], [1.073, 3.748, 7.679], [0.381, 2.865, 8.833], [3.674, 9.359, 5.644], [9.167, 3.227, 11.021], [3.021, 3.514, 5.816], [4.095, 5.609, 17.119], [0.8, 4.905, 5.355], [6.897, 4.16, 15.039], [7.685, 5.844, 17.205], [2.16, 0.052, 12.805], [0.868, 6.426, 5.923], [5.857, 4.86, 11.371], [1.425, 3.586, 6.104], [3.498, 0.993, 8.445], [4.831, 1.484, 5.749], [4.603, 10.494, 7.815], [7.485, 9.735, 10.554], [6.742, 6.724, 6.732], [9.913, 8.779, 6.664], [4.023, 2.496, 8.047], [3.43, 0.811, 10.035], [2.536, 4.166, 12.072], [7.501, 0.221, 12.982], [10.464, 3.285, 11.998], [6.857, 8.356, 6.976], [3.769, 6.12, 10.732], [5.695, 7.728, 16.224], [9.599, 3.538, 9.497], [6.358, 7.166, 10.542], [1.055, 6.288, 7.542], [3.116, 5.729, 12.188], [7.16, 4.945, 12.324], [1.317, 7.613, 8.432], [8.97, 7.134, 13.539], [0.813, 2.128, 5.701], [9.967, 7.503, 12.295], [2.126, 0.716, 7.593], [3.754, 10.474, 12.52], [1.776, 1.558, 12.387], [6.137, 9.443, 5.98], [8.346, 4.534, 11.354], [1.201, 7.506, 10.064], [4.486, 0.199, 11.104], [8.378, 1.803, 11.075], [3.476, 2.509, 16.162], [5.452, 5.758, 7.102], [7.335, 0.622, 11.441], [3.242, 7.932, 6.311], [4.287, 6.706, 6.496], [4.905, 9.243, 10.581], [4.372, 2.923, 6.504], [5.309, 5.519, 8.709], [1.514, 2.966, 11.633], [7.66, 6.342, 12.995], [7.893, 4.334, 20.995], [7.685, 5.614, 19.401], [2.562, 3.349, 22.64], [4.312, 4.764, 23.126], [4.285, 5.733, 19.197], [9.723, 3.277, 20.359], [4.312, 10.011, 23.139], [6.066, 5.876, 22.845], [6.192, 8.374, 20.474], [9.561, 3.346, 22.644], [0.812, 4.761, 23.126], [2.684, 8.366, 20.598], [9.697, 10.194, 19.164], [2.562, 0.624, 22.843], [9.353, 8.644, 20.571], [4.311, 8.637, 24.611], [2.488, 4.172, 16.74], [7.808, 3.388, 24.598], [4.171, 0.449, 19.278], [4.201, 4.511, 20.978], [9.563, 2.095, 24.228], [2.561, 8.597, 22.656], [4.309, 3.392, 24.596], [0.813, 10.009, 23.139], [1.202, 8.612, 16.964], [7.849, 7.068, 20.85], [4.437, 1.919, 20.679], [10.031, 1.81, 16.638], [2.829, 4.276, 18.811], [7.814, 4.761, 23.129], [0.812, 6.195, 24.656], [6.079, 3.061, 15.847], [4.313, 0.952, 24.656], [6.059, 3.351, 22.642], [6.06, 8.599, 22.656], [0.998, 5.654, 17.178], [8.206, 1.441, 17.306], [0.813, 0.951, 24.658], [0.815, 3.39, 24.596], [0.232, 7.337, 19.919], [2.562, 7.342, 24.235], [2.537, 1.728, 19.047], [7.818, 6.195, 24.659], [9.562, 0.618, 22.848], [6.064, 0.624, 22.845], [0.84, 4.379, 20.938], [10.339, 2.179, 18.706], [5.868, 9.825, 19.017], [9.55, 7.175, 17.342], [9.564, 5.874, 22.841], [9.56, 8.595, 22.654], [4.312, 6.196, 24.655], [6.127, 3.002, 20.555], [7.811, 10.009, 23.141], [6.063, 2.099, 24.226], [9.328, 4.634, 18.77], [2.566, 3.203, 20.519], [2.6, 7.042, 18.983], [3.908, 0.019, 17.023], [2.563, 2.1, 24.225], [4.235, 9.72, 20.983], [2.561, 5.876, 22.84], [2.442, 9.742, 19.13], [0.819, 9.67, 21.008], [7.723, 0.297, 18.79], [7.813, 0.95, 24.661], [9.564, 7.342, 24.235], [0.812, 8.637, 24.611], [6.064, 7.344, 24.237], [7.701, 9.826, 21.052], [7.808, 8.636, 24.612], [6.052, 6.989, 18.809], [5.115, 1.613, 16.433], [9.57, 5.303, 16.477], [7.916, 8.541, 18.948], [1.858, 6.711, 12.434], [2.787, 5.236, 15.135], [7.863, 10.249, 14.791], [0.818, 7.236, 18.119], [1.976, 10.416, 14.427], [2.448, 9.721, 16.106], [4.412, 7.23, 20.687], [7.019, 3.799, 13.465], [9.621, 6.228, 14.797], [0.808, 1.818, 20.884], [6.034, 4.454, 19.18], [7.841, 9.416, 16.598], [6.093, 0.439, 15.295], [4.305, 6.413, 15.28], [3.295, 8.166, 15.462], [7.201, 7.733, 17.245], [4.191, 6.179, 13.328], [0.355, 3.619, 16.279], [9.35, 0.807, 14.978], [5.568, 1.708, 18.262], [5.998, 5.484, 15.106], [7.762, 1.907, 20.106], [1.061, 0.581, 17.103], [8.448, 8.51, 14.218], [0.923, 0.622, 19.388]]}, "structure_after_r2SCAN": {"cell_angstrom": [10.5, 10.5, 30.0], "elements": "O Si O O O O Si O O O Si O O O Si O O Si O Si O Si O O O Si O Si Si O Si Si O O O O Si O O O O O Si O O O O O Si Si Si Si O O O O O O O O Si O O Si Si Si O O Si O Si O O Hf O Hf Hf Hf Hf O Hf O Hf Hf O O Hf O Hf O Hf O Hf O O Hf O O O Hf O Hf O O O O O O O O O O Hf O O O O O O O O O O O Hf Hf Hf O Hf O O Hf O O O O Hf O Hf O Hf O O O Ta Ta O O O Ta Ta O Ta O O O O O O O Ta O Ta O O O O O O O O Ta", "tags": "0101000010011010010001010111010000100011110111101101010110111110100100111122112212211212121122221111122122211221212221111222122111121211122221211111111111111111111111111111", "positions_angstrom": [[2.121, 7.28, 5.339], [6.236, 8.641, 10.053], [10.264, 1.556, 8.074], [8.244, 3.638, 15.44], [2.691, 8.242, 7.828], [8.355, 8.876, 6.894], [4.831, 10.38, 6.223], [0.05, 10.174, 6.113], [5.734, 1.044, 11.286], [6.27, 8.581, 8.462], [0.687, 0.964, 6.85], [1.196, 9.246, 11.98], [1.448, 2.622, 10.026], [10.127, 7.461, 5.71], [0.805, 7.683, 11.641], [0.096, 8.623, 8.126], [5.405, 4.219, 6.489], [5.194, 5.883, 10.274], [1.073, 3.748, 7.679], [0.381, 2.865, 8.833], [3.674, 9.359, 5.644], [9.068, 3.111, 10.955], [3.021, 3.514, 5.816], [3.899, 5.114, 16.885], [0.8, 4.905, 5.355], [6.693, 3.82, 14.892], [7.431, 5.435, 16.902], [2.016, -0.076, 12.746], [0.868, 6.426, 5.923], [5.678, 4.762, 11.331], [1.425, 3.586, 6.104], [3.498, 0.993, 8.445], [4.831, 1.484, 5.749], [4.603, 10.494, 7.815], [7.396, 9.625, 10.644], [6.742, 6.724, 6.732], [9.913, 8.779, 6.664], [4.023, 2.496, 8.047], [3.397, 0.82, 10.032], [2.417, 4.056, 12.042], [7.46, 0.189, 13.051], [10.333, 3.202, 11.976], [6.857, 8.356, 6.976], [3.618, 6.032, 10.638], [5.37, 7.417, 16.065], [9.571, 3.507, 9.475], [6.215, 7.118, 10.583], [1.055, 6.288, 7.542], [2.96, 5.614, 12.082], [6.995, 4.734, 12.252], [1.317, 7.613, 8.432], [8.802, 6.94, 13.523], [0.813, 2.128, 5.701], [9.838, 7.347, 12.318], [2.126, 0.716, 7.593], [3.608, 10.364, 12.471], [1.613, 1.446, 12.408], [6.137, 9.443, 5.98], [8.146, 4.357, 11.232], [1.105, 7.435, 10.048], [4.405, 0.138, 11.098], [8.326, 1.662, 11.019], [3.24, 2.13, 15.895], [5.452, 5.758, 7.102], [7.272, 0.528, 11.497], [3.242, 7.932, 6.311], [4.287, 6.706, 6.496], [4.8, 9.201, 10.515], [4.372, 2.923, 6.504], [5.309, 5.519, 8.709], [1.386, 2.86, 11.642], [7.542, 6.082, 12.974], [7.623, 3.796, 20.688], [7.438, 5.079, 19.092], [2.28, 2.805, 22.351], [4.031, 4.219, 22.837], [4.033, 5.203, 18.959], [9.438, 2.745, 20.107], [4.03, 9.466, 22.85], [5.785, 5.331, 22.557], [5.897, 7.883, 20.215], [9.279, 2.801, 22.355], [0.53, 4.216, 22.837], [2.368, 7.809, 20.306], [9.434, 9.577, 18.833], [2.28, 0.079, 22.554], [9.076, 8.039, 20.261], [4.029, 8.092, 24.322], [2.279, 3.792, 16.439], [7.526, 2.844, 24.31], [3.886, -0.056, 19.007], [3.925, 3.986, 20.699], [9.281, 1.55, 23.939], [2.28, 8.053, 22.367], [4.027, 2.847, 24.308], [0.532, 9.464, 22.85], [0.68, 8.214, 16.533], [7.652, 6.511, 20.543], [4.16, 1.411, 20.413], [9.85, 1.419, 16.404], [2.551, 3.768, 18.533], [7.532, 4.217, 22.84], [0.53, 5.651, 24.368], [5.9, 2.695, 15.7], [4.031, 0.408, 24.367], [5.778, 2.806, 22.353], [5.778, 8.054, 22.367], [0.815, 5.336, 16.896], [7.934, 0.836, 16.757], [0.531, 0.407, 24.369], [0.533, 2.845, 24.308], [0.304, 7.009, 19.788], [2.281, 6.798, 23.946], [2.231, 1.181, 18.866], [7.536, 5.65, 24.37], [9.28, 0.074, 22.559], [5.783, 0.079, 22.556], [0.546, 3.891, 20.641], [9.918, 1.584, 18.475], [5.603, 9.353, 18.775], [9.312, 6.575, 17.646], [9.282, 5.329, 22.552], [9.279, 8.05, 22.366], [4.03, 5.652, 24.366], [5.86, 2.45, 20.222], [7.529, 9.464, 22.852], [5.781, 1.555, 23.938], [9.046, 4.053, 18.415], [2.281, 2.7, 20.244], [2.462, 6.558, 18.624], [3.644, -0.34, 16.852], [2.281, 1.555, 23.936], [3.921, 9.204, 20.678], [2.279, 5.331, 22.552], [2.094, 9.147, 18.742], [0.574, 9.286, 20.741], [7.481, -0.26, 18.433], [7.531, 0.405, 24.372], [9.282, 6.797, 23.946], [0.531, 8.092, 24.322], [5.782, 6.8, 23.948], [7.474, 9.276, 20.792], [7.526, 8.091, 24.324], [5.793, 6.471, 18.588], [4.882, 1.242, 16.226], [9.379, 4.888, 16.384], [7.554, 8.075, 18.748], [1.726, 6.603, 12.387], [2.573, 4.897, 14.857], [7.766, 10.057, 14.819], [0.701, 6.927, 17.86], [1.857, 10.169, 14.353], [2.14, 9.352, 15.992], [4.128, 6.701, 20.445], [6.825, 3.512, 13.305], [9.402, 6.059, 14.83], [0.483, 1.358, 20.627], [5.783, 3.938, 18.883], [7.606, 8.947, 16.513], [5.832, 0.036, 15.151], [4.071, 6.077, 15.116], [2.982, 7.759, 15.43], [6.871, 7.272, 17.046], [4.062, 6.048, 13.197], [0.175, 3.233, 16.102], [9.457, 0.343, 14.763], [5.332, 1.266, 18.072], [5.776, 5.136, 14.948], [7.496, 1.358, 19.767], [0.828, 0.175, 16.951], [8.176, 8.309, 14.131], [0.608, 0.094, 19.165]]}, "run_times": ["melt and quench of 2 cells with the learned potential PET-MAD, 64 runs (172 atoms): 2,169 to 5,211 s each on 4 vCPUs (AMD EPYC, Intel Xeon).", "r²SCAN relaxation, 128 runs (172 atoms): 123 to 933 s each on 16 vCPUs (AMD EPYC, Intel Xeon).", "HSE06 single point, 4 runs (172 atoms): 501 to 856 s each on 16 vCPUs (AMD EPYC, Intel Xeon)."]}